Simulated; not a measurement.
{"material": "amorphous Si₀.₉B₀.₁O₁.₉₅ on SiGe", "family": "amorphous insulators on silicon, germanium and other cubic channels", "design": {"channel": "SiGe", "host": "Si", "guest": "B", "share": 0.1, "nitrogen": 0}, "what": "one periodic stack of amorphous Si₀.₉B₀.₁O₁.₉₅ and SiGe(001), with two interfaces", "formula": "B4Ge44O102Si84", "method": "A stack is periodic, with two abrupt interfaces on SiGe(001), and has no native oxide, interlayer, hydrogen or fixed charge. The insulator has just enough extra anions to take the electrons of the faces' cut bonds. The channel is an unstrained, ordered cell of eight atoms, and not a random alloy. The insulator was melted and quenched between the faces by the learned potential PET-MAD, with every mass set to 25 u, under restraints that keep the channel whole, its back bonds free of anions, the anions apart and the film unpolarised. Then r²SCAN relaxed it for up to about eight steps at one k-point, with the channel's inner planes held, and lined up the two sides by the potentials at their atoms. The insulator's edges are medians over 6 cells of the glass alone, which PET-MAD quenched and r²SCAN relaxed. They are from PBE0 with 1/ε∞ of exact exchange, in one snapshot of PET-MAD's zero-point and 300 K vibrations. The channel's edges are HSE06's at r²SCAN's lattice, with the valence edge raised as spin–orbit coupling raises r²SCAN's. The code is our DFT code, but for the channel's lattice and spin–orbit shift and the glass's ε∞, which are VASP's.", "check_against_measurements": {"summary": "This method failed its check, against internal photoemission from one group on 12 channels and photoemission from seven groups on silicon. Between channels, a change in the insulator's conduction edge over the channel's valence edge was 0.68 eV off (root mean square), where 0.5 was allowed and predicting no change gives 0.70. A change of insulator was 0.69 eV off for electrons, against 0.64, and 0.87 for holes, against 0.92. Without silica, both were about twice as far off as predicting no change. Against internal photoemission, the conduction edges of insulators other than silica lay 0.5 eV too low on silicon, on average, and 0.5 eV too high on germanium. Barriers for holes were 0.7 eV too high on average, and Al₂O₃'s and HfO₂'s on silicon 0.9 to 2.3 eV too high. Nine of the alloy channels weren't compared, SiGe among them. The channel's gap, which the barrier for electrons subtracts, is unchecked, as are the density, the permittivity and the bonds.", "properties": {}}, "caveats": ["The potential feels no long-range field, and it sets where the ions near the interface end up, and so the interface's dipole. Melting eight pairs again in r²SCAN moved their mean barriers by up to 0.7 eV, and the standard errors leave that out.", "A stack has a gap if r²SCAN gives it over 0.3 eV at its one k-point. The others are averaged in, and the mean is unsound if they are the majority.", "By our own rule, a cell is partly crystallised if its cations' strongest Bragg peak is over half a perfect crystal's. Glassy ones have 0.15 to 0.4 of it, and some lie between.", "The hybrid's gaps of these glasses can miss those of real films by about 2 eV either way. Silica's is 9.9 eV against a measured 8.9 (Afanas'ev and Stesmans, 2000)."], "this_stack": {"electron_barrier_ev": 3.896, "hole_barrier_ev": 5.244, "r2scan_gap_at_one_k_point_ev": 0.632}, "mean_of_all_stacks": {"electron_barrier_ev": 3.906, "hole_barrier_ev": 5.233, "percent_with_a_gap": 70.0}, "partly_crystallised": false, "strongest_bragg_peak_of_the_cations": 0.206, "mean_atom_of_the_channel_faces": {"bonds_to_insulator_anions": 1.938, "bonds_to_insulator_cations": 0.0, "bonds_along_the_face": 0.125, "share_with_under_four_bonds": 0.062}, "largest_force_left_ev_angstrom": 0.054, "quench_ps": 13.8, "structure_from_learned_potential": {"lattice_angstrom": [[11.106, 0.0, 0.0], [0.0, 11.106, 0.0], [0.0, 0.0, 33.443]], "sites_fractional": [["Si", 0.9546, 0.9632, 0.4185], ["Ge", 0.2288, 0.2267, 0.4294], ["Si", 0.0396, 0.5223, 0.4118], ["Ge", 0.2273, 0.7427, 0.4061], ["Si", 0.5599, 0.9868, 0.4173], ["Ge", 0.715, 0.2421, 0.4115], ["Si", 0.511, 0.5208, 0.4226], ["Ge", 0.8163, 0.785, 0.4181], ["Si", 0.1373, 0.3694, 0.3758], ["Ge", 0.3535, 0.1389, 0.3706], ["Si", 0.1009, 0.8807, 0.3717], ["Ge", 0.3919, 0.6339, 0.3744], ["Si", 0.5994, 0.3813, 0.3735], ["Ge", 0.8785, 0.126, 0.3775], ["Si", 0.6493, 0.8587, 0.3732], ["Ge", 0.8851, 0.6209, 0.3748], ["Si", 0.0066, 0.2501, 0.3347], ["Ge", 0.239, 0.9965, 0.3312], ["Si", 0.9974, 0.7461, 0.3305], ["Ge", 0.2572, 0.5014, 0.3338], ["Si", 0.5006, 0.2468, 0.3309], ["Ge", 0.7529, 0.0033, 0.3323], ["Si", 0.5108, 0.7539, 0.3317], ["Ge", 0.7423, 0.5003, 0.3347], ["Si", 0.1223, 0.125, 0.2906], ["Ge", 0.3778, 0.375, 0.2906], ["Si", 0.1223, 0.625, 0.2906], ["Ge", 0.3778, 0.875, 0.2906], ["Si", 0.6223, 0.125, 0.2906], ["Ge", 0.8778, 0.375, 0.2906], ["Si", 0.6223, 0.625, 0.2906], ["Ge", 0.8778, 0.875, 0.2906], ["Si", 0.0027, 0.0, 0.2491], ["Ge", 0.2472, 0.25, 0.2491], ["Si", 0.0027, 0.5, 0.2491], ["Ge", 0.2472, 0.75, 0.2491], ["Si", 0.5027, 0.0, 0.2491], ["Ge", 0.7472, 0.25, 0.2491], ["Si", 0.5027, 0.5, 0.2491], ["Ge", 0.7472, 0.75, 0.2491], ["Si", 0.1223, 0.375, 0.2076], ["Ge", 0.3778, 0.125, 0.2076], ["Si", 0.1223, 0.875, 0.2076], ["Ge", 0.3778, 0.625, 0.2076], ["Si", 0.6223, 0.375, 0.2076], ["Ge", 0.8778, 0.125, 0.2076], ["Si", 0.6223, 0.875, 0.2076], ["Ge", 0.8778, 0.625, 0.2076], ["Si", 0.0027, 0.25, 0.166], ["Ge", 0.2472, 0.0, 0.166], ["Si", 0.0027, 0.75, 0.166], ["Ge", 0.2472, 0.5, 0.166], ["Si", 0.5027, 0.25, 0.166], ["Ge", 0.7472, 0.0, 0.166], ["Si", 0.5027, 0.75, 0.166], ["Ge", 0.7472, 0.5, 0.166], ["Si", 0.1223, 0.125, 0.1245], ["Ge", 0.3778, 0.375, 0.1245], ["Si", 0.1223, 0.625, 0.1245], ["Ge", 0.3778, 0.875, 0.1245], ["Si", 0.6223, 0.125, 0.1245], ["Ge", 0.8778, 0.375, 0.1245], ["Si", 0.6223, 0.625, 0.1245], ["Ge", 0.8778, 0.875, 0.1245], ["Si", 0.002, 0.9993, 0.0809], ["Ge", 0.242, 0.2511, 0.0826], ["Si", 0.0053, 0.504, 0.0812], ["Ge", 0.2512, 0.7408, 0.0813], ["Si", 0.5006, 0.0052, 0.0866], ["Ge", 0.7479, 0.2463, 0.085], ["Si", 0.5006, 0.5044, 0.083], ["Ge", 0.7491, 0.7526, 0.0808], ["Si", 0.1229, 0.3755, 0.0388], ["Ge", 0.3813, 0.1277, 0.0456], ["Si", 0.1252, 0.8661, 0.0409], ["Ge", 0.3813, 0.617, 0.0357], ["Si", 0.6232, 0.3743, 0.0466], ["Ge", 0.8618, 0.1179, 0.0412], ["Si", 0.6253, 0.8978, 0.0454], ["Ge", 0.8904, 0.6357, 0.0377], ["Si", 0.969, 0.266, 0.0047], ["Ge", 0.2855, 0.9713, 0.0063], ["Si", 0.0456, 0.7268, 0.9926], ["Ge", 0.2658, 0.467, 0.9887], ["Si", 0.4945, 0.2612, 0.0054], ["Ge", 0.6983, 0.0437, 0.9882], ["Si", 0.4979, 0.7809, 0.0069], ["Ge", 0.7708, 0.4755, 0.0059], ["O", 0.7401, 0.7333, 0.5461], ["O", 0.2308, 0.0384, 0.9625], ["O", 0.8006, 0.7096, 0.9302], ["O", 0.5818, 0.6557, 0.9073], ["O", 0.3953, 0.8666, 0.9869], ["Si", 0.0749, 0.3397, 0.7544], ["O", 0.164, 0.6383, 0.6564], ["O", 0.1585, 0.8692, 0.838], ["O", 0.9723, 0.8483, 0.7964], ["O", 0.956, 0.0912, 0.5416], ["O", 0.2919, 0.07, 0.6717], ["Si", 0.0707, 0.3869, 0.4861], ["O", 0.0567, 0.4261, 0.634], ["Si", 0.7457, 0.1191, 0.7472], ["O", 0.3935, 0.7191, 0.6492], ["O", 0.2226, 0.3547, 0.5728], ["Si", 0.7093, 0.5522, 0.7504], ["O", 0.5327, 0.6657, 0.5194], ["O", 0.5526, 0.4199, 0.5076], ["Si", 0.2815, 0.9247, 0.8556], ["O", 0.4454, 0.9805, 0.7231], ["O", 0.5215, 0.0925, 0.6587], ["O", 0.7776, 0.2452, 0.7254], ["Si", 0.4399, 0.73, 0.8107], ["Si", 0.0427, 0.7832, 0.8335], ["O", 0.9775, 0.3737, 0.721], ["O", 0.3659, 0.5248, 0.5417], ["O", 0.7626, 0.0208, 0.5048], ["O", 0.1355, 0.6197, 0.9846], ["O", 0.8746, 0.3648, 0.9869], ["O", 0.5757, 0.9016, 0.5361], ["O", 0.8317, 0.9336, 0.9095], ["O", 0.3015, 0.491, 0.6343], ["Si", 0.6114, 0.6146, 0.8626], ["O", 0.9074, 0.0305, 0.84], ["B", 0.0196, 0.1536, 0.5699], ["O", 0.8695, 0.0512, 0.7615], ["Si", 0.9362, 0.3598, 0.6174], ["O", 0.9294, 0.8576, 0.5239], ["O", 0.573, 0.865, 0.6671], ["O", 0.0698, 0.1957, 0.7647], ["Si", 0.8907, 0.4823, 0.5391], ["Si", 0.3348, 0.0753, 0.7182], ["O", 0.9681, 0.0053, 0.4652], ["O", 0.2698, 0.8317, 0.4486], ["O", 0.2401, 0.4468, 0.9366], ["O", 0.7476, 0.2865, 0.8376], ["O", 0.4193, 0.5395, 0.461], ["Si", 0.4669, 0.5398, 0.5082], ["B", 0.1077, 0.1108, 0.7384], ["O", 0.9811, 0.9826, 0.6419], ["Si", 0.2301, 0.48, 0.5479], ["O", 0.3055, 0.2577, 0.8026], ["O", 0.7586, 0.6866, 0.7621], ["Si", 0.5985, 0.7622, 0.549], ["Si", 0.0274, 0.1719, 0.9211], ["O", 0.4859, 0.6196, 0.8388], ["O", 0.9354, 0.6186, 0.5285], ["O", 0.0286, 0.1872, 0.9692], ["Si", 0.3925, 0.0683, 0.6362], ["O", 0.3734, 0.2309, 0.4555], ["O", 0.569, 0.5767, 0.7403], ["O", 0.7707, 0.4843, 0.7128], ["O", 0.0577, 0.4204, 0.7933], ["O", 0.7071, 0.7023, 0.8399], ["Si", 0.4263, 0.5603, 0.7473], ["O", 0.5874, 0.1699, 0.9826], ["O", 0.8906, 0.1588, 0.9052], ["Si", 0.6764, 0.4231, 0.4813], ["O", 0.6041, 0.7362, 0.977], ["Si", 0.3612, 0.2037, 0.8434], ["Si", 0.2994, 0.9725, 0.4467], ["Si", 0.0436, 0.5029, 0.8325], ["Si", 0.8282, 0.0508, 0.8804], ["B", 0.0152, 0.0346, 0.6719], ["O", 0.7225, 0.2987, 0.4616], ["O", 0.1232, 0.2619, 0.4694], ["O", 0.9635, 0.2329, 0.5953], ["B", 0.2032, 0.0018, 0.9251], ["O", 0.0625, 0.6439, 0.8211], ["O", 0.3408, 0.2111, 0.5315], ["O", 0.387, 0.2067, 0.7309], ["O", 0.9802, 0.3751, 0.5237], ["O", 0.5543, 0.7548, 0.5949], ["O", 0.4195, 0.4248, 0.7647], ["Si", 0.6941, 0.7682, 0.7966], ["O", 0.5871, 0.93, 0.4606], ["O", 0.0858, 0.2906, 0.9028], ["O", 0.5081, 0.2106, 0.8423], ["O", 0.351, 0.5709, 0.707], ["O", 0.3166, 0.0636, 0.8452], ["O", 0.6965, 0.5212, 0.9615], ["O", 0.2129, 0.0483, 0.744], ["Si", 0.62, 0.9965, 0.5029], ["Si", 0.3097, 0.6105, 0.6635], ["Si", 0.9006, 0.8069, 0.9168], ["O", 0.0417, 0.098, 0.7035], ["O", 0.6057, 0.1235, 0.4151], ["O", 0.6455, 0.5214, 0.4447], ["Si", 0.2631, 0.2159, 0.5716], ["O", 0.9912, 0.4559, 0.4519], ["O", 0.692, 0.0816, 0.866], ["Si", 0.673, 0.6546, 0.9444], ["O", 0.9701, 0.7762, 0.8757], ["O", 0.5533, 0.7893, 0.7877], ["O", 0.1519, 0.5666, 0.5773], ["O", 0.6729, 0.4843, 0.8649], ["Si", 0.8425, 0.359, 0.7037], ["O", 0.548, 0.1245, 0.5044], ["O", 0.9057, 0.4732, 0.8471], ["O", 0.8501, 0.3382, 0.6558], ["O", 0.6795, 0.0303, 0.7155], ["O", 0.1034, 0.0531, 0.9074], ["O", 0.3553, 0.172, 0.6056], ["O", 0.6594, 0.1391, 0.786], ["O", 0.1421, 0.1359, 0.5712], ["O", 0.151, 0.472, 0.8637], ["O", 0.3977, 0.3502, 0.9854], ["Si", 0.1583, 0.5248, 0.6243], ["O", 0.4097, 0.9975, 0.4115], ["Si", 0.4066, 0.1503, 0.495], ["O", 0.179, 0.4707, 0.5028], ["Si", 0.483, 0.8185, 0.6313], ["O", 0.8712, 0.4522, 0.5858], ["Si", 0.9061, 0.9953, 0.51], ["O", 0.7356, 0.4683, 0.7891], ["O", 0.8051, 0.736, 0.4695], ["O", 0.1942, 0.0635, 0.4317], ["O", 0.2097, 0.3601, 0.7375], ["O", 0.3511, 0.0148, 0.489], ["Si", 0.8791, 0.9594, 0.7989], ["Si", 0.8538, 0.7348, 0.5157], ["O", 0.3815, 0.8336, 0.8379], ["Si", 0.648, 0.1803, 0.8327], ["O", 0.7474, 0.9002, 0.8008], ["Si", 0.7713, 0.429, 0.8343], ["O", 0.7707, 0.473, 0.5127], ["O", 0.1321, 0.6277, 0.4261], ["O", 0.31, 0.2889, 0.8793], ["O", 0.4054, 0.9352, 0.616], ["Si", 0.202, 0.3761, 0.8965], ["O", 0.9948, 0.8072, 0.9546], ["O", 0.2729, 0.922, 0.9043], ["Si", 0.3318, 0.312, 0.7589], ["Si", 0.5604, 0.9907, 0.692], ["O", 0.3638, 0.661, 0.7765]]}, "structure_after_r2scan": {"lattice_angstrom": [[11.106, 0.0, 0.0], [0.0, 11.106, 0.0], [0.0, 0.0, 33.443]], "sites_fractional": [["Si", 0.9512, 0.9654, 0.4183], ["Ge", 0.2249, 0.2298, 0.4285], ["Si", 0.0349, 0.5263, 0.4106], ["Ge", 0.2234, 0.7466, 0.4067], ["Si", 0.5527, 0.9871, 0.4166], ["Ge", 0.7079, 0.2432, 0.411], ["Si", 0.505, 0.5227, 0.4211], ["Ge", 0.8114, 0.7903, 0.4174], ["Si", 0.133, 0.3723, 0.3757], ["Ge", 0.351, 0.1437, 0.3711], ["Si", 0.0989, 0.8824, 0.3716], ["Ge", 0.3886, 0.6398, 0.3746], ["Si", 0.5956, 0.3819, 0.3728], ["Ge", 0.8752, 0.1303, 0.3784], ["Si", 0.6452, 0.8621, 0.3724], ["Ge", 0.8798, 0.6243, 0.3749], ["Si", 0.0051, 0.2506, 0.3343], ["Ge", 0.2401, 0.9976, 0.3315], ["Si", 0.9965, 0.7464, 0.3303], ["Ge", 0.2569, 0.5013, 0.334], ["Si", 0.4987, 0.2457, 0.3305], ["Ge", 0.7529, 0.0047, 0.3322], ["Si", 0.5101, 0.7548, 0.3311], ["Ge", 0.7414, 0.5003, 0.3342], ["Si", 0.1223, 0.125, 0.2906], ["Ge", 0.3778, 0.375, 0.2906], ["Si", 0.1223, 0.625, 0.2906], ["Ge", 0.3778, 0.875, 0.2906], ["Si", 0.6223, 0.125, 0.2906], ["Ge", 0.8778, 0.375, 0.2906], ["Si", 0.6223, 0.625, 0.2906], ["Ge", 0.8778, 0.875, 0.2906], ["Si", 0.0027, 0.0, 0.2491], ["Ge", 0.2472, 0.25, 0.2491], ["Si", 0.0027, 0.5, 0.2491], ["Ge", 0.2472, 0.75, 0.2491], ["Si", 0.5027, 0.0, 0.2491], ["Ge", 0.7472, 0.25, 0.2491], ["Si", 0.5027, 0.5, 0.2491], ["Ge", 0.7472, 0.75, 0.2491], ["Si", 0.1223, 0.375, 0.2076], ["Ge", 0.3778, 0.125, 0.2076], ["Si", 0.1223, 0.875, 0.2076], ["Ge", 0.3778, 0.625, 0.2076], ["Si", 0.6223, 0.375, 0.2076], ["Ge", 0.8778, 0.125, 0.2076], ["Si", 0.6223, 0.875, 0.2076], ["Ge", 0.8778, 0.625, 0.2076], ["Si", 0.0027, 0.25, 0.166], ["Ge", 0.2472, 0.0, 0.166], ["Si", 0.0027, 0.75, 0.166], ["Ge", 0.2472, 0.5, 0.166], ["Si", 0.5027, 0.25, 0.166], ["Ge", 0.7472, 0.0, 0.166], ["Si", 0.5027, 0.75, 0.166], ["Ge", 0.7472, 0.5, 0.166], ["Si", 0.1223, 0.125, 0.1245], ["Ge", 0.3778, 0.375, 0.1245], ["Si", 0.1223, 0.625, 0.1245], ["Ge", 0.3778, 0.875, 0.1245], ["Si", 0.6223, 0.125, 0.1245], ["Ge", 0.8778, 0.375, 0.1245], ["Si", 0.6223, 0.625, 0.1245], ["Ge", 0.8778, 0.875, 0.1245], ["Si", 0.0045, 0.9952, 0.0816], ["Ge", 0.2406, 0.2518, 0.0826], ["Si", 0.0049, 0.5047, 0.0804], ["Ge", 0.2501, 0.7408, 0.0804], ["Si", 0.4958, 0.0096, 0.0869], ["Ge", 0.7424, 0.2503, 0.086], ["Si", 0.4986, 0.5056, 0.0828], ["Ge", 0.752, 0.7493, 0.0817], ["Si", 0.1235, 0.3756, 0.0375], ["Ge", 0.375, 0.1264, 0.0443], ["Si", 0.123, 0.8653, 0.0392], ["Ge", 0.3788, 0.6146, 0.0337], ["Si", 0.6206, 0.3758, 0.0464], ["Ge", 0.875, 0.1291, 0.044], ["Si", 0.6131, 0.8833, 0.0482], ["Ge", 0.8876, 0.6345, 0.0364], ["Si", 0.9693, 0.2733, 0.0032], ["Ge", 0.2803, 0.9708, 0.0048], ["Si", 0.0411, 0.725, 0.9925], ["Ge", 0.2698, 0.4584, 0.988], ["Si", 0.4959, 0.2572, 0.0069], ["Ge", 0.6946, 0.0516, 0.0106], ["Si", 0.4902, 0.778, 0.0049], ["Ge", 0.7662, 0.4761, 0.0061], ["O", 0.7288, 0.7342, 0.5449], ["O", 0.2291, 0.0402, 0.9606], ["O", 0.7934, 0.7037, 0.9289], ["O", 0.5729, 0.6483, 0.9072], ["O", 0.3918, 0.868, 0.9854], ["Si", 0.0645, 0.3289, 0.7539], ["O", 0.1532, 0.6388, 0.6559], ["O", 0.148, 0.8611, 0.8366], ["O", 0.9603, 0.8391, 0.7956], ["O", 0.9448, 0.0907, 0.5416], ["O", 0.2774, 0.0595, 0.6733], ["Si", 0.0614, 0.3905, 0.4845], ["O", 0.0485, 0.4269, 0.633], ["Si", 0.7351, 0.1116, 0.7461], ["O", 0.3791, 0.724, 0.6478], ["O", 0.2164, 0.3593, 0.5703], ["Si", 0.6992, 0.5441, 0.75], ["O", 0.5218, 0.6721, 0.5164], ["O", 0.5413, 0.4247, 0.5067], ["Si", 0.2708, 0.9159, 0.8547], ["O", 0.4359, 0.9694, 0.7229], ["O", 0.5036, 0.0927, 0.6597], ["O", 0.7676, 0.2373, 0.7241], ["Si", 0.4287, 0.7186, 0.8109], ["Si", 0.0317, 0.7753, 0.8327], ["O", 0.9667, 0.3651, 0.721], ["O", 0.3547, 0.5334, 0.5397], ["O", 0.7573, 0.0207, 0.5027], ["O", 0.133, 0.6196, 0.9848], ["O", 0.87, 0.3668, 0.986], ["O", 0.569, 0.9065, 0.5353], ["O", 0.8225, 0.9298, 0.9104], ["O", 0.292, 0.4946, 0.6327], ["Si", 0.6021, 0.6053, 0.8627], ["O", 0.8961, 0.0209, 0.8395], ["B", 0.0139, 0.1548, 0.5679], ["O", 0.8575, 0.0422, 0.7609], ["Si", 0.9292, 0.3584, 0.6163], ["O", 0.9207, 0.8573, 0.5245], ["O", 0.5618, 0.8659, 0.6639], ["O", 0.0576, 0.1848, 0.764], ["Si", 0.8809, 0.4818, 0.5381], ["Si", 0.3244, 0.0632, 0.7194], ["O", 0.9648, 0.0035, 0.4653], ["O", 0.2617, 0.8349, 0.45], ["O", 0.2375, 0.439, 0.9359], ["O", 0.7376, 0.2775, 0.8366], ["O", 0.4109, 0.543, 0.4589], ["Si", 0.4565, 0.5449, 0.5062], ["B", 0.0984, 0.0989, 0.7384], ["O", 0.0315, 0.9952, 0.6336], ["Si", 0.22, 0.4858, 0.5462], ["O", 0.2945, 0.2519, 0.8021], ["O", 0.7476, 0.6787, 0.7617], ["Si", 0.5875, 0.7657, 0.5469], ["Si", 0.017, 0.1667, 0.9207], ["O", 0.4764, 0.6087, 0.8389], ["O", 0.9246, 0.6187, 0.5282], ["O", 0.0147, 0.1811, 0.9688], ["Si", 0.375, 0.0688, 0.6369], ["O", 0.3649, 0.239, 0.4576], ["O", 0.5589, 0.5679, 0.7401], ["O", 0.7608, 0.4762, 0.7125], ["O", 0.0509, 0.4106, 0.7928], ["O", 0.6964, 0.6933, 0.8395], ["Si", 0.4156, 0.5532, 0.746], ["O", 0.5967, 0.1587, 0.9872], ["O", 0.8812, 0.1539, 0.9039], ["Si", 0.6659, 0.4251, 0.4807], ["O", 0.6005, 0.7426, 0.9752], ["Si", 0.3507, 0.1946, 0.8423], ["Si", 0.2922, 0.9757, 0.4472], ["Si", 0.0351, 0.4933, 0.832], ["Si", 0.8184, 0.0442, 0.8798], ["B", 0.041, 0.0337, 0.6675], ["O", 0.7116, 0.3001, 0.4612], ["O", 0.1166, 0.2669, 0.4678], ["O", 0.9611, 0.2325, 0.5947], ["B", 0.1952, 0.9987, 0.9242], ["O", 0.0514, 0.6352, 0.8211], ["O", 0.3514, 0.2101, 0.5354], ["O", 0.3776, 0.1946, 0.7315], ["O", 0.9706, 0.376, 0.5219], ["O", 0.5376, 0.7563, 0.5922], ["O", 0.4072, 0.4164, 0.7619], ["Si", 0.6824, 0.7593, 0.7963], ["O", 0.5816, 0.9298, 0.4598], ["O", 0.0776, 0.2855, 0.9036], ["O", 0.4976, 0.2013, 0.8411], ["O", 0.3432, 0.5719, 0.7054], ["O", 0.3066, 0.0542, 0.8434], ["O", 0.6852, 0.5211, 0.9629], ["O", 0.2035, 0.0372, 0.7456], ["Si", 0.6146, 0.9986, 0.5014], ["Si", 0.2992, 0.6129, 0.6623], ["Si", 0.8929, 0.8026, 0.9166], ["O", 0.035, 0.0818, 0.7032], ["O", 0.5979, 0.1242, 0.414], ["O", 0.6377, 0.5241, 0.4442], ["Si", 0.2563, 0.2205, 0.5708], ["O", 0.9826, 0.4609, 0.4506], ["O", 0.6819, 0.0735, 0.8653], ["Si", 0.6655, 0.6526, 0.944], ["O", 0.96, 0.7725, 0.8751], ["O", 0.5413, 0.7791, 0.7878], ["O", 0.1412, 0.5697, 0.5763], ["O", 0.665, 0.4756, 0.8649], ["Si", 0.8329, 0.3517, 0.7028], ["O", 0.5453, 0.1273, 0.5021], ["O", 0.8973, 0.462, 0.8464], ["O", 0.8434, 0.3338, 0.6548], ["O", 0.6682, 0.0245, 0.7141], ["O", 0.0923, 0.0472, 0.9075], ["O", 0.3307, 0.1781, 0.6097], ["O", 0.649, 0.1314, 0.785], ["O", 0.1362, 0.1418, 0.5651], ["O", 0.1428, 0.4634, 0.8632], ["O", 0.4024, 0.3433, 0.9836], ["Si", 0.1483, 0.5272, 0.6231], ["O", 0.4029, 0.9958, 0.412], ["Si", 0.4027, 0.1546, 0.4954], ["O", 0.1673, 0.4769, 0.5014], ["Si", 0.4687, 0.8214, 0.6287], ["O", 0.8629, 0.45, 0.585], ["Si", 0.8998, 0.9942, 0.5095], ["O", 0.7257, 0.4606, 0.7888], ["O", 0.7996, 0.7384, 0.4687], ["O", 0.1874, 0.0662, 0.4318], ["O", 0.1984, 0.3468, 0.736], ["O", 0.3438, 0.0207, 0.4892], ["Si", 0.867, 0.9502, 0.7983], ["Si", 0.8445, 0.7357, 0.5152], ["O", 0.37, 0.8221, 0.838], ["Si", 0.6377, 0.1716, 0.8318], ["O", 0.7352, 0.8916, 0.8005], ["Si", 0.7619, 0.4201, 0.8339], ["O", 0.7592, 0.4728, 0.5128], ["O", 0.1289, 0.6294, 0.4255], ["O", 0.2999, 0.278, 0.8787], ["O", 0.3917, 0.9397, 0.6143], ["Si", 0.195, 0.3683, 0.8962], ["O", 0.9873, 0.8027, 0.9542], ["O", 0.2609, 0.9158, 0.9033], ["Si", 0.3208, 0.3024, 0.7579], ["Si", 0.5479, 0.987, 0.6908], ["O", 0.3528, 0.6496, 0.7766]]}, "definitions": "The barrier for holes is the channel's valence edge less the insulator's, and that for electrons is the insulator's conduction edge less the channel's. By our own rule, the glass's valence edge passes over one filled level for every 20 anions, which in oxides usually puts it 0.2 to 0.7 eV under the highest, and with nitrogen can put it further. Its conduction edge passes over up to as many empty levels that are spread over fewer than ten atoms.", "run_times": ["r²SCAN and HSE06 on the channel's crystal in our DFT code (8 atoms): 40 s on 16 vCPUs (AMD EPYC).", "melt, quench and vibrations of the glass with PET-MAD, 6 runs (118 atoms): 2,269 to 2,342 s each on 4 vCPUs (AMD EPYC).", "r²SCAN relaxation of the glass in our DFT code, 6 runs (118 atoms): 123 to 298 s each on 16 vCPUs (AMD EPYC).", "levels of the glass in our DFT code, once with HSE06 and twice with dielectric-dependent PBE0, 6 runs (118 atoms): 240 to 403 s each on 16 vCPUs (AMD EPYC, Intel Xeon).", "melt and quench of the insulator on the channel with PET-MAD, 10 runs (234 atoms): 546 to 1,451 s each on 16 vCPUs (AMD EPYC, Intel Xeon).", "r²SCAN relaxation of the stack in our DFT code, 10 runs (234 atoms): 187 to 462 s each on 16 vCPUs (AMD EPYC, Intel Xeon)."]}